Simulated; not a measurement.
{"material": "amorphous SiO₂/largely crystalline HfO₂ with an oxide layer of 75% Sm and 25% Ta", "family": "dipole layers between amorphous silica and largely crystalline hafnia", "design": {"dopant": "Sm", "codopant": "Ta", "share": 25}, "added_cations_1e14_per_cm2": {"Sm": 5.44, "Ta": 1.81}, "method": "Learned potentials made this structure. NEP89 quenched the two films, and PET-MAD relaxed them, and then, with every mass set to 25 u, melted the middle of the stack at 5000 K, held it at 3200 K for 4.5 ps, cooled it to 1400 K in 9 ps and then to 100 K, and relaxed it. r²SCAN in our DFT code at 500 eV (PAW, Γ point, dipole correction) then relaxed it for up to 12 steps, towards 0.12 eV/Å. Atoms tagged 0 stayed where the potentials put them, and those tagged 2 moved as one body. The undoped stacks' and crystalline oxides' values were calculated beforehand in our DFT code, with the same PAW files. A threshold shift is the vacuum step of a blank, which is the same stack with a layer of HfO₂, less this stack's. The learned potential is poor for open 4f shells, so it melted Y in place of Sm, and only the DFT relaxation tells the two apart. There Sm is trivalent, with its 4f electrons held in the core, so their levels are left out of the gap.", "check_against_measurements": "This method missed its check: for six elements, differences between mean shifts were 0.32 V off, where 0.25 was allowed and predicting no change gives 0.44. That supports a large change's direction, and not its size. The other quantities are unchecked. No measured shift was compared for Sm.", "limits": "There is no silicon channel, gate metal or fixed charge, and the layer was put at the interface by hand. The potentials have no explicit long-range electrostatics. PET-MAD's energies favour large dipoles more than r²SCAN's do, so it probably exaggerates differences between layers. The slab's free faces can set its gap. The melt's height is fixed by an assumed volume for each oxide, which the added thickness mostly repeats.", "note": "This is one small glass. Its step scatters from glass to glass by 0.6 to 1.2 V, depending on the layer, so only the mean of many is a prediction. A state's shares are as our DFT code divides it among the atoms, and another division would give other shares.", "caution": "Some of these results are doubtful; see the notes after them.", "zero_of_the_shifts": "The blank only adds HfO₂ to HfO₂, which should shift nothing, yet its vacuum step lies 0.26 ± 0.05 V from that of the stack with no layer, for an unknown cause. So the zero of these shifts is unsure by about that much, and those from the blank were mostly more negative than the measured ones.", "threshold_shift_of_all_cells_V": {"mean": -0.351, "standard_error": 0.07, "cells": 128, "mean_from_the_stack_with_no_layer": -0.087}, "r2SCAN": {"vacuum_step_hafnia_less_silica_eV": -1.421, "slab_gap_eV": 4.304, "highest_filled_state_shares": {"Si": 0.0, "O": 0.94, "Hf": 0.06, "Sm": 0.0, "Ta": 0.0}, "lowest_empty_state_shares": {"Si": 0.0, "O": 0.4, "Hf": 0.53, "Sm": 0.0, "Ta": 0.06}, "threshold_shift_V": 0.57, "largest_force_left_eV_per_angstrom": 0.088, "dopants": {"Sm": {"effective_coordination_number": 4.79, "oxygen_bond_angstrom": 2.297, "share_of_its_oxygens_on_Si": 0.83, "share_of_its_oxygens_on_Hf": 0.33}, "Ta": {"effective_coordination_number": 5.34, "oxygen_bond_angstrom": 1.957, "share_of_its_oxygens_on_Si": 0.08, "share_of_its_oxygens_on_Hf": 0.83}}, "Si_O_Si_bridges": 37, "oxygens_on_one_Si": 22, "O_O_bonds": 0}, "structure_from_the_learned_potentials": {"cell_angstrom": [10.5, 10.5, 29.0], "elements": "Si O Si O O O O O O Si O O O O Si Si O Si O Si O O O O Si O Si Si O O Si O O Si Si Si O O O Si O Si O O O Si Si Si Si O O O O O O O O O O O Si Si O O Si O O Si O O O O O O O Hf Hf O O Hf O O O Hf O O Hf O Hf O O Hf O Hf O O Hf Hf O O Hf O O Hf O O O O Hf Hf Hf O O O O O Hf O Hf O O O O O O O O Hf Hf O O O Hf Hf Hf O O O O O O Hf Hf O Sm O O O O Ta O Sm Sm O Sm O O Sm O Sm O O O Ta O O", "tags": "0001010000110101000111100111100111110110010100100001100100011101111000111121211111212121212121111122121121212222111221222221121112212212122212221111111111111111111111", "positions_angstrom": [[9.522, 5.212, 6.249], [1.116, 10.161, 7.459], [8.882, 2.516, 6.242], [2.458, 8.995, 11.452], [2.77, 6.05, 5.416], [10.406, 3.962, 18.615], [8.828, 3.955, 5.465], [6.67, 3.954, 8.815], [2.35, 8.626, 5.534], [1.227, 9.735, 5.87], [1.344, 1.766, 15.775], [0.134, 5.592, 11.997], [7.623, 1.512, 5.975], [4.343, 8.346, 9.826], [9.323, 7.994, 6.188], [3.347, 4.463, 8.979], [2.025, 3.406, 5.154], [4.542, 7.228, 8.699], [2.175, 1.933, 7.205], [3.486, 9.618, 10.374], [8.806, 1.352, 10.304], [0.968, 1.87, 9.431], [2.871, 2.405, 11.336], [5.944, 7.46, 7.881], [6.15, 8.318, 6.501], [4.674, 10.344, 11.261], [9.468, 6.76, 11.767], [10.07, 7.911, 9.294], [2.836, 0.111, 9.272], [8.635, 5.38, 7.616], [1.447, 2.0, 5.747], [7.194, 9.825, 10.559], [5.961, 2.32, 10.792], [0.379, 8.862, 15.525], [9.118, 2.763, 11.057], [1.558, 2.868, 10.607], [1.71, 0.561, 5.026], [4.215, 3.148, 9.114], [6.141, 8.388, 12.651], [3.375, 7.465, 5.985], [9.518, 6.581, 5.406], [7.689, 3.448, 15.791], [7.717, 8.217, 6.081], [4.169, 5.816, 9.449], [3.365, 7.484, 7.61], [2.111, 4.739, 6.13], [2.109, 2.181, 14.421], [8.258, 4.146, 8.592], [6.875, 0.624, 7.141], [3.033, 4.495, 7.426], [9.944, 7.774, 7.695], [7.698, 4.757, 14.843], [8.413, 3.038, 12.453], [5.924, 9.937, 6.593], [8.842, 2.826, 7.84], [9.726, 9.473, 9.712], [4.935, 7.755, 5.529], [0.576, 4.932, 6.628], [10.242, 9.147, 5.5], [4.946, 0.137, 16.334], [8.409, 10.423, 9.634], [5.752, 2.686, 9.263], [5.98, 1.523, 8.133], [1.069, 7.427, 9.595], [6.176, 9.769, 11.848], [8.954, 4.038, 10.042], [9.035, 6.983, 10.191], [1.67, 0.915, 8.357], [10.326, 1.927, 5.87], [8.086, 10.448, 7.986], [2.01, 4.372, 9.955], [1.622, 3.714, 14.047], [8.305, 10.311, 16.529], [1.369, 9.012, 19.834], [1.481, 4.675, 23.969], [1.708, 0.038, 18.524], [8.486, 6.12, 22.439], [6.566, 9.011, 18.24], [1.457, 8.341, 14.479], [10.312, 7.708, 19.887], [4.278, 4.06, 16.751], [1.486, 1.319, 20.235], [6.729, 2.284, 21.963], [10.055, 2.336, 19.828], [1.474, 2.231, 23.906], [8.319, 3.696, 20.009], [3.23, 3.527, 23.545], [1.48, 6.416, 20.311], [6.731, 3.534, 23.549], [10.33, 6.41, 18.318], [4.984, 9.925, 23.966], [3.501, 2.598, 19.913], [10.228, 7.527, 21.948], [3.256, 7.776, 19.81], [8.458, 1.166, 20.301], [3.322, 9.317, 18.346], [10.021, 1.032, 16.229], [4.836, 2.169, 16.627], [6.734, 10.254, 22.152], [8.487, 9.932, 23.963], [5.066, 10.295, 18.577], [3.234, 4.998, 22.154], [2.201, 0.982, 13.378], [6.538, 7.54, 19.802], [10.231, 10.253, 22.142], [5.159, 3.618, 19.9], [3.229, 2.277, 21.958], [9.698, 7.871, 16.04], [4.984, 0.868, 22.443], [10.234, 8.781, 23.532], [1.482, 0.865, 22.431], [10.223, 2.281, 21.952], [10.415, 1.197, 18.192], [9.123, 2.678, 15.429], [8.463, 6.481, 20.31], [8.482, 2.239, 23.915], [4.984, 6.116, 22.442], [6.51, 2.344, 15.467], [3.236, 8.779, 23.536], [6.744, 7.532, 21.957], [3.238, 7.525, 21.953], [3.236, 10.25, 22.145], [4.978, 4.677, 23.974], [7.483, 6.703, 17.98], [5.014, 8.888, 20.13], [1.484, 7.484, 23.901], [5.026, 1.022, 20.331], [6.722, 2.427, 19.865], [8.689, 5.093, 18.624], [8.494, 7.488, 23.914], [6.733, 5.004, 22.16], [10.396, 8.052, 12.103], [8.482, 0.872, 22.437], [1.483, 6.111, 22.435], [3.227, 4.669, 15.228], [4.977, 2.234, 23.919], [6.135, 1.601, 18.122], [4.989, 7.485, 23.912], [8.483, 4.682, 23.97], [10.233, 4.998, 22.149], [4.994, 6.414, 20.236], [6.739, 8.782, 23.542], [10.23, 3.528, 23.541], [1.485, 9.925, 23.956], [6.631, 10.324, 15.077], [6.951, 8.173, 15.551], [3.384, 1.416, 18.21], [3.744, 2.564, 14.692], [10.16, 10.152, 14.676], [1.542, 5.374, 18.282], [0.86, 9.726, 16.842], [4.614, 1.857, 12.366], [0.963, 9.77, 12.881], [6.334, 0.45, 12.981], [1.847, 6.788, 11.343], [2.942, 6.629, 18.233], [9.116, 8.805, 18.771], [9.626, 4.326, 13.593], [0.222, 2.866, 11.544], [6.496, 6.638, 14.012], [4.435, 5.779, 14.193], [8.331, 6.275, 12.786], [7.708, 3.872, 17.353], [8.156, 8.391, 17.123], [2.348, 3.993, 19.249], [1.667, 5.159, 16.434]]}, "structure_after_r2SCAN": {"cell_angstrom": [10.5, 10.5, 29.0], "elements": "Si O Si O O O O O O Si O O O O Si Si O Si O Si O O O O Si O Si Si O O Si O O Si Si Si O O O Si O Si O O O Si Si Si Si O O O O O O O O O O O Si Si O O Si O O Si O O O O O O O Hf Hf O O Hf O O O Hf O O Hf O Hf O O Hf O Hf O O Hf Hf O O Hf O O Hf O O O O Hf Hf Hf O O O O O Hf O Hf O O O O O O O O Hf Hf O O O Hf Hf Hf O O O O O O Hf Hf O Sm O O O O Ta O Sm Sm O Sm O O Sm O Sm O O O Ta O O", "tags": "0001010000110101000111100111100111110110010100100001100100011101111000111121211111212121212121111122121121212222111221222221121112212212122212221111111111111111111111", "positions_angstrom": [[9.522, 5.212, 6.249], [1.116, 10.161, 7.459], [8.882, 2.516, 6.242], [2.555, 9.169, 11.477], [2.77, 6.05, 5.416], [10.579, 4.283, 18.726], [8.828, 3.955, 5.465], [6.67, 3.954, 8.815], [2.35, 8.626, 5.534], [1.227, 9.735, 5.87], [1.512, 1.959, 15.954], [0.315, 5.706, 11.961], [7.623, 1.512, 5.975], [4.309, 8.338, 9.833], [9.323, 7.994, 6.188], [3.349, 4.447, 8.973], [2.025, 3.406, 5.154], [4.542, 7.228, 8.699], [2.175, 1.933, 7.205], [3.557, 9.705, 10.341], [8.825, 1.386, 10.303], [0.927, 1.85, 9.415], [2.825, 2.275, 11.286], [5.944, 7.46, 7.881], [6.15, 8.318, 6.501], [4.782, 10.425, 11.154], [9.638, 6.867, 11.774], [10.175, 7.985, 9.277], [2.889, 0.151, 9.218], [8.635, 5.38, 7.616], [1.447, 2.0, 5.747], [7.282, 9.839, 10.542], [6.026, 2.357, 10.783], [0.54, 9.13, 15.629], [9.109, 2.792, 11.07], [1.546, 2.844, 10.578], [1.71, 0.561, 5.026], [4.232, 3.148, 9.125], [6.138, 8.403, 12.52], [3.375, 7.465, 5.985], [9.518, 6.581, 5.406], [7.855, 3.69, 15.912], [7.717, 8.217, 6.081], [4.145, 5.82, 9.458], [3.365, 7.484, 7.61], [2.111, 4.739, 6.13], [2.29, 2.332, 14.603], [8.258, 4.146, 8.592], [6.875, 0.624, 7.141], [3.033, 4.495, 7.426], [9.944, 7.774, 7.695], [7.866, 4.955, 14.921], [8.45, 3.053, 12.492], [5.924, 9.937, 6.593], [8.842, 2.826, 7.84], [9.818, 9.551, 9.676], [4.935, 7.755, 5.529], [0.576, 4.932, 6.628], [10.242, 9.147, 5.5], [5.03, 0.473, 16.467], [8.47, 10.454, 9.613], [5.768, 2.685, 9.259], [5.98, 1.523, 8.133], [1.19, 7.552, 9.566], [6.23, 9.817, 11.795], [8.949, 4.06, 10.049], [9.177, 7.065, 10.208], [1.67, 0.915, 8.357], [10.326, 1.927, 5.87], [8.086, 10.448, 7.986], [2.022, 4.327, 9.938], [1.756, 3.823, 14.126], [8.461, 10.566, 16.661], [1.5, 9.366, 19.917], [1.644, 5.044, 24.061], [1.869, 0.376, 18.61], [8.649, 6.49, 22.531], [6.666, 9.277, 18.269], [1.581, 8.607, 14.554], [10.46, 8.047, 19.975], [4.474, 4.42, 16.792], [1.656, 1.675, 20.326], [6.892, 2.654, 22.055], [10.224, 2.659, 19.924], [1.637, 2.601, 23.998], [8.485, 4.029, 20.12], [3.392, 3.897, 23.637], [1.646, 6.768, 20.401], [6.894, 3.904, 23.642], [10.497, 6.736, 18.409], [5.147, 10.295, 24.058], [3.664, 2.955, 20.015], [10.39, 7.896, 22.04], [3.415, 8.116, 19.898], [8.619, 1.505, 20.398], [3.481, 9.665, 18.474], [10.15, 1.262, 16.368], [4.989, 2.509, 16.784], [6.897, 10.624, 22.244], [8.65, 10.302, 24.056], [5.237, 10.616, 18.679], [3.397, 5.368, 22.246], [2.477, 1.127, 13.581], [6.7, 7.871, 19.88], [10.393, 10.623, 22.234], [5.328, 3.956, 19.935], [3.392, 2.647, 22.05], [9.845, 8.147, 16.144], [5.147, 1.238, 22.536], [10.397, 9.15, 23.624], [1.644, 1.235, 22.523], [10.385, 2.65, 22.044], [10.553, 1.479, 18.316], [9.263, 2.881, 15.551], [8.633, 6.8, 20.405], [8.645, 2.608, 24.007], [5.147, 6.486, 22.534], [6.658, 2.613, 15.589], [3.398, 9.149, 23.628], [6.907, 7.902, 22.049], [3.4, 7.895, 22.045], [3.399, 10.62, 22.237], [5.141, 5.047, 24.066], [7.62, 6.972, 18.07], [5.19, 9.232, 20.236], [1.646, 7.854, 23.993], [5.193, 1.381, 20.43], [6.889, 2.767, 19.952], [8.861, 5.405, 18.733], [8.656, 7.858, 24.006], [6.896, 5.374, 22.252], [10.525, 8.169, 12.14], [8.644, 1.242, 22.529], [1.646, 6.481, 22.527], [3.335, 4.88, 15.282], [5.14, 2.604, 24.011], [6.335, 1.891, 18.222], [5.152, 7.854, 24.004], [8.646, 5.052, 24.062], [10.395, 5.368, 22.242], [5.15, 6.763, 20.323], [6.902, 9.152, 23.634], [10.392, 3.898, 23.633], [1.648, 10.295, 24.048], [6.738, 10.622, 15.169], [7.105, 8.423, 15.607], [3.554, 1.777, 18.318], [3.89, 2.797, 14.882], [10.297, 10.417, 14.799], [1.708, 5.713, 18.351], [1.009, 9.969, 16.966], [4.653, 1.967, 12.44], [1.012, 10.028, 12.871], [6.388, 0.471, 12.95], [2.098, 6.905, 11.342], [3.083, 6.995, 18.299], [9.182, 9.073, 18.893], [9.785, 4.411, 13.594], [0.229, 2.891, 11.544], [6.604, 6.795, 14.044], [4.461, 5.909, 14.1], [8.501, 6.37, 12.788], [7.893, 4.153, 17.462], [8.289, 8.641, 17.196], [2.533, 4.355, 19.334], [1.805, 5.432, 16.51]]}, "notes_on_the_results": {"known_limit": "Where our DFT code holds a lanthanide's 4f shell in the core, it uses pslibrary's PAW files with an added f projector. That projector was set by agreement with VASP, so a repeat in VASP isn't wholly independent. "}, "run_times": ["melt and quench of 2 cells with the learned potential PET-MAD, 64 runs (166 atoms): 3,091 to 5,809 s each on 4 vCPUs (AMD EPYC, Intel Xeon).", "r²SCAN relaxation in our DFT code, 128 runs (166 atoms): 147 to 1,119 s each on 16 vCPUs (AMD EPYC, Intel Xeon).", "HSE06 single point in our DFT code, 4 runs (166 atoms): 480 to 665 s each on 16 vCPUs (AMD EPYC)."]}